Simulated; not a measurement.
{"formula": "Er3O2F5", "space_group": "Pnma", "property": "effective masses", "method": {"name": "r²SCAN without spin–orbit coupling or phonons, as the bare bands' conductivity masses, averaged over each edge's carriers at 300 K", "program": "Our DFT code and BoltzTraP2 26.3.1", "known_error": "We have no test with 4f electrons in the core, and in our tests against HSE06 with spin–orbit coupling, r²SCAN's mean masses were 8% off for the electrons of 12 semiconductors and 13% off for the holes of nine, which were mostly too light."}, "notes": ["A carrier's mass is the harmonic mean over directions.", "The distance to the next band is the least at one k-point, among the states within 0.1 eV of the edge.", "Real 4f levels, which are left out, can lie within the gap, and then take the place of a band edge.", "Values are capped at 50 mₑ. A heavier mass is only rough, and the interpolation's noise can make it far too light.", "The remaining notes are on the crystal's structure and ground state.", "Er is calculated as trivalent, with its 4f electrons held in the core, so their moment and levels are left out. Its PAW file is pslibrary's, regenerated with an added f projector that was set by agreement with VASP.", "The gap in r²SCAN is usually too narrow, but the 4f levels that are left out, above all Pr's and Tb's, can really lie inside a wide gap, and make the real one narrower still."], "values": {"electron_mass_mₑ": 0.56, "electron_masses_by_direction_mₑ": {"along c": 0.54, "along a": 0.57, "along b": 0.57}, "electron_density_of_states_mass_mₑ": 0.55, "effective_density_of_conduction_states_at_300_K_per_cm3": 1e+19, "conduction_bottom_at": "Γ", "distance_to_the_next_conduction_band_eV": 0.3, "hole_mass_mₑ": 2.4, "hole_masses_by_direction_mₑ": {"along a": 0.85, "along c": 20, "along b": "over 50"}, "hole_density_of_states_mass_mₑ": 6.2, "effective_density_of_valence_states_at_300_K_per_cm3": 3.9e+20, "valence_top_at": "Γ", "distance_to_the_next_valence_band_eV": 0.0}, "structure": {"cell": {"a": 5.557, "b": 16.897, "c": 5.294}, "sites": [["Er", "4c", 0.2383, 0.25, 0.0415], ["Er", "8d", 0.1737, 0.0972, 0.4622], ["O", "8d", 0.0378, 0.6684, 0.7973], ["F", "4c", 0.1134, 0.25, 0.6385], ["F", "8d", 0.115, 0.5137, 0.7158], ["F", "8d", 0.1646, 0.6261, 0.3269]], "relaxed_in": "r²SCAN", "starting_structure": "a calculated one from the Materials Project"}, "ground_state": {"method": "r²SCAN", "program": "our DFT code", "energy_above_hull_meV_per_atom": 0, "magnetic_order_without_4f_moments": "none"}, "notes_on_the_results": {"notes": ["Holes, whose edge lies at Γ: 0.85 mₑ along a, 20.5 along c and 730 along b, with a harmonic mean of 2.44. Their density-of-states mass, with all bands and valleys, is 6.21 mₑ. Two bands meet at the edge, to within 5 meV."]}, "run_times": {"this_property": ["Our DFT code, r²SCAN single point with band energies, 6 runs (40 atoms, 18 k-points): from 19 s (bands at 32 k-points) to 85 s (bands at 320 k-points) on 16 vCPUs (AMD EPYC), summing to 4.5 min.", "BoltzTraP2, band interpolation and Boltzmann transport (40 atoms, 9 bands, 325 irreducible k-points): 15 s on 4 vCPUs (AMD EPYC).", "Together these used 74 vCPU-minutes."]}}